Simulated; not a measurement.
{"material": "amorphous C₆₃B₂₀N₁₇ at 2.877 g/cm³", "nominal_atomic_percent": {"B": 20.0, "C": 63.0, "N": 17.0}, "how_its_cells_were_made": "Learned potentials (NEPs) cooled 6 melts of about 99 atoms (starting temperature 5000 to 5300 K) at 43 to 180 K/ps, at the stated density. Of several coolings of each, the amorphous one of lowest energy was annealed by the learned potential PET-MAD. The amorphous ones were 3 from NEP89. VASP, in r²SCAN+rVV10 without spin, then relaxed each glass's atoms at 0 K. Springs hindered gas molecules from forming while it was hot. The density is an input. So fast a quench leaves far more dangling bonds than a real film has, and the composition may really crystallise or unmix.", "cells": 3, "density": {"method": "It's an input.", "g_per_cm3": 2.88}, "pressure": {"method": "The static pressure at that density, in r²SCAN+rVV10 by our DFT code.", "known_error": "It was within 1.5 GPa of VASP's in 19 films. It depends on the quench, and isn't a prediction of a deposited film's stress.", "gpa": 8.6}, "thermal_conductivity": {"method": "Calculated by the harmonic theory of Allen and Feldman, in r²SCAN+rVV10 without spin, by our plane-wave PAW DFT code. That relaxed each cell's atoms again at its volume, to 0.003 eV/Å, and found its force constants by perturbation theory, at 500 eV and the k-point (¼, ¼, ¼). They were interpolated to 4×4×4 wavevectors. The long-ranged forces of the Born charges are left out in every cell, where the filled and empty levels at that k-point, which may be a defect's, lie within 0.5 eV, and the levels there are smeared by 0.05 eV. A mode's diffusivity sums its couplings to the others by the heat flux, and we gave that sum's delta function a Gaussian's standard deviation of 2.7 to 2.8 meV, which is four spacings of the lower half of the modes. The modes have Bose–Einstein statistics, and the structure is frozen at every temperature. Anharmonicity, the long free paths of sound waves, any electrons' heat and a film's interfaces are left out.", "known_error": "It failed its check, and can read far too low. For 17 films of silicon nitride, silicon and carbon at room temperature, it gave a median 0.7 of the measured value, and 0.4 to 1.0 for eight in ten. It told them apart no better than one constant does. Hydrogenated silicon came out at a third of the measured value, and a bulk diamond-like carbon at under a tenth. Three carbon films read 0.8 to 1.5 at room temperature, and 0.4 to 0.9 at 100 K.", "numerical_tests": "In tests on ten networks' cells, more k-points moved the value at 300 K by 1% or less, and the Born charges' forces by up to 3%. Twice the atoms raised silicon's by 11%. VASP's force constants, with our own sum, agreed within about 1% in one cell.", "cautions": ["Some of these results are doubtful; see the notes after them."], "at_300_k_w_per_m_k": 1.99, "its_standard_error_over_the_cells": 0.03, "by_cell_at_300_k_w_per_m_k": {"1": 1.94, "2": 2.02, "3": 2.01}, "thermal_diffusivity_at_300_k_mm2_per_s": 0.912, "by_temperature_w_per_m_k": {"100 K": 0.449, "150 K": 0.86, "200 K": 1.28, "250 K": 1.66, "300 K": 1.99, "400 K": 2.48, "500 K": 2.8, "600 K": 3.01}, "notes_on_the_results": {"cautions": ["In cell 3, halving or doubling the Gaussian changes the value at 300 K by 10%.", "In every cell, halving or doubling the Gaussian changes the value at 100 K by 28 to 33%."]}}, "minimum_thermal_conductivity": {"method": "Cahill and Pohl's formula, for comparison, with the speeds of sound from Voigt's averages of VASP's r²SCAN+rVV10 elastic constants. For those a learned potential proposed how the ions follow a strain.", "known_error": "For 17 films, the value at 300 K was a median 0.75 of the measured one, and 0.55 to 1.5 for eight in ten. It told them apart no better than one constant does.", "longitudinal_and_transverse_speeds_km_per_s": [13.7, 7.86], "at_300_k_w_per_m_k": 1.9, "at_high_temperature_w_per_m_k": 4.5}, "thermodynamics": {"method": "Our harmonic sums over the same r²SCAN+rVV10 modes of our DFT code, at constant volume.", "known_error": "They weren't checked against measurements. They leave out anharmonicity, expansion, the glass transition and the configurational entropy.", "heat_capacity_j_per_g_k": {"100 K": 0.0968, "150 K": 0.238, "200 K": 0.409, "250 K": 0.587, "300 K": 0.758, "400 K": 1.05, "500 K": 1.28, "600 K": 1.45}, "vibrational_entropy_at_300_k_j_per_k_and_mole_of_atoms": 5.15, "zero_point_energy_mev_per_atom": 158.0}, "vibrations": {"method": "Our sums over the same harmonic r²SCAN+rVV10 modes and Allen–Feldman diffusivities of our DFT code, with the cells pooled. A participation ratio is 1 where all atoms share a mode's energy equally.", "known_error": "They weren't checked against measurements. In four cells of various glasses, VASP's wavenumbers agreed within about 5 cm⁻¹ (root mean square). So small a cell describes the lowest band poorly, and overstates a localised mode's participation ratio.", "columns": ["per cent of the modes", "their mean diffusivity in mm²/s", "per cent of the conductivity at 300 K", "their mean participation ratio at Γ"], "by_wavenumber_per_cm": {"0 to 100": [0.2, 3.953, 2.6, 0.04], "100 to 200": [1.6, 2.701, 12.0, 0.26], "200 to 300": [4.2, 1.3, 14.4, 0.38], "300 to 400": [6.6, 1.007, 15.7, 0.44], "400 to 500": [7.8, 0.893, 14.2, 0.47], "500 to 600": [9.0, 0.848, 13.0, 0.49], "600 to 700": [9.8, 0.775, 10.6, 0.5], "700 to 800": [9.6, 0.718, 7.8, 0.5], "800 to 900": [8.0, 0.661, 4.6, 0.44], "900 to 1000": [7.4, 0.511, 2.5, 0.36], "1000 to 1100": [7.4, 0.375, 1.4, 0.35], "1100 to 1200": [7.1, 0.245, 0.7, 0.31], "1200 to 1300": [7.0, 0.15, 0.3, 0.25], "1300 to 1400": [5.0, 0.079, 0.1, 0.16], "1400 to 1500": [5.1, 0.058, 0.0, 0.12], "1500 to 1600": [2.7, 0.038, 0.0, 0.08], "1600 to 1700": [1.3, 0.016, 0.0, 0.05], "1700 to 1800": [0.2, 0.004, 0.0, 0.02], "1800 to 1900": [0.1, 0.001, 0.0, 0.02]}}, "notes_on_the_results": {"remarks": ["3 of the 6 melts ended with crystallites or stacked layers, and are left out."]}, "run_times": ["r²SCAN+rVV10 relaxation, perturbation theory and Allen–Feldman sums in our DFT code, 3 runs (98 to 102 atoms): 277 to 333 s each on 16 vCPUs (AMD EPYC)."]}